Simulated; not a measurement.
{"formula": "TlMn2Cl5", "space_group": "Cmcm", "property": "relaxed structure and formation energy", "method": {"name": "r²SCAN+U+rVV10 (U = 1.7 eV on Mn)", "program": "our DFT code", "known_error": "On oxides and halides with a U in our tests, it missed measured formation enthalpies by 0.03 eV per atom and volumes by 2% on average. Its competing phases and elements may have used any of our builds. Put on one zero, their energies agreed within 0.13 meV per atom in nine of ten, but about one magnetic run in fifty ended in another state."}, "notes": ["A learned potential took the relaxation's first steps, and DFT finished it. No distortion of lower symmetry was looked for, except any that an order of spins or orbitals brings, so the crystal may be unstable against one.", "The values with spin–orbit coupling rest on a further run, with no atom moved and the spins started along c. All the others leave it out. In our tests on six compounds, our DFT code and VASP differed by 0.01 eV per atom on average in the coupling's effect on the formation energy.", "The hull is built from a list of measured and predicted phases of these elements, in the same method. Most of those were relaxed by a learned potential and then loosely by DFT, which in a few left the potential's cell as it was.", "The energies of the metals with a U, and of O₂, F₂ and Cl₂, each have a shift that is fitted to measured formation enthalpies.", "A label such as Cl1 counts that element's sites, in the structure's order.", "The formation energy is relative to hcp Tl, Mn's fitted energy and Cl₂'s fitted energy.", "Our list of phases has no other structure of this formula, so none was compared.", "Its gap is called direct or indirect in the zone of the magnetic cell, which is twice as large as the crystal's primitive cell and folds its bands.", "In our tests on five chlorides and bromides, the gap in r²SCAN with a U was up to 1.5 eV too narrow.", "r²SCAN+U+rVV10 can choose the wrong magnetic order, or give one to a crystal that really has none."], "structure": {"cell": {"a": 5.232, "b": 11.632, "c": 12.709}, "sites": [["Tl", "4c", 0, 0.0124, 0.25], ["Mn", "8f", 0, 0.3525, 0.0594], ["Cl", "4c", 0, 0.2838, 0.25], ["Cl", "8f", 0, 0.1609, 0.5348], ["Cl", "8f", 0, 0.4456, 0.6193]], "relaxed_in": "r²SCAN+U+rVV10 (U = 1.7 eV on Mn)", "before_relaxation": {"source": "a calculated one from the Alexandria database", "space_group": "Cmcm", "cell": {"a": 5.329, "b": 11.935, "c": 12.835}, "sites": [["Tl", "4c", 0, 0.0231, 0.25], ["Mn", "8f", 0, 0.3529, 0.0579], ["Cl", "4c", 0, 0.2896, 0.25], ["Cl", "8f", 0, 0.1672, 0.5348], ["Cl", "8f", 0, 0.4502, 0.6167]]}}, "values": {"formation_energy_eV_per_atom": -1.502, "energy_above_hull_meV_per_atom": 36, "band_gap_eV": 4.17, "gap_is_direct": false, "least_direct_gap_eV": 4.23, "density_g_per_cm3": 4.22, "volume_Å3_per_atom": 24.17, "magnetic_order": "antiferromagnetic", "kind_of_order_is_decided_in_this_method": true, "net_moment_μB_per_formula_unit": 0.0, "formation_energy_with_spin_orbit_eV_per_atom": -1.478, "band_gap_with_spin_orbit_eV": 4.11, "dimensions_of_bonding": 3, "is_polar": false, "nearest_neighbours_Å": {"Mn–Cl": 2.47, "Tl–Cl": 3.14}, "neighbours": {"Tl": "9 Cl at 3.14 to 3.73 Å [2 more Cl at 4.01 Å]", "Mn": "6 Cl at 2.47 to 2.64 Å [MnCl₆ octahedron, angles 82 to 100°]", "Cl1": "2 Mn at 2.55 Å (143° apart) and 3 Tl (1 at 3.16 and 2 at 3.73 Å)", "Cl2": "3 Mn (1 at 2.53 and 2 at 2.64 Å) and 1 Tl at 3.40 Å", "Cl3": "2 Mn at 2.47 and 2.52 Å (98° apart) and 2 Tl at 3.14 Å"}, "shortest_distances_of_other_pairs_Å": {"Mn–Mn": 3.75}, "lowest_mixture_of_other_formulas": [{"formula": "TlMnCl3", "space_group": "Pnma", "share_of_atoms": 0.625, "formation_energy_eV_per_atom": -1.48, "structure_is_from": "the Materials Project"}, {"formula": "MnCl2", "space_group": "R-3m", "share_of_atoms": 0.375, "formation_energy_eV_per_atom": -1.635, "structure_is_from": "the Materials Project"}], "energy_above_that_mixture_meV_per_atom": 36}, "notes_on_the_results": {"notes": ["Through its 9 Cl, Tl shares faces with 2 Tl and 4 Mn, and corners with 4 Tl and 8 Mn. Through its 6 Cl, Mn shares faces with 2 Tl, edges with 3 Mn, and corners with 4 Tl and 3 Mn (Mn–Cl–Mn 143 to 165°).", "Occupations of the d shells' natural orbitals, out of 1 for each spin, with U = 1.7 eV on Mn: Mn, majority 1.00 × 3, 0.99 × 2 and minority 0.11, 0.08, 0.03, 0.02 × 2."]}, "run_times": {"relaxation_and_ground_state": ["The learned potential PET-OMat, first guess at the structure, which DFT may not use (16 atoms): 7 s on 4 vCPUs (Intel Xeon).", "Our DFT code, r²SCAN+U+rVV10 single point, 11 runs (spin-polarised): from 9 s (16 atoms, 16 k-points, light settings) to 33 s (16 atoms, 24 k-points) on 4 vCPUs (Intel Xeon), summing to 3.5 min.", "Our DFT code, r²SCAN+U+rVV10 single point, 4 runs (32 atoms, 12 k-points, spin-polarised, light settings): 8 to 14 s each on 16 vCPUs (Intel Xeon), summing to 40 s.", "Our DFT code, r²SCAN+U+rVV10 relaxation, 4 runs (spin-polarised): from 21 s (16 atoms, 24 k-points, 7 steps) to 98 s (32 atoms, 72 k-points, 3 steps) on 16 vCPUs (Intel Xeon), summing to 3.0 min.", "Our DFT code, r²SCAN+U+rVV10 single point with band energies, 3 runs (32 atoms, spin-polarised): from 41 s (72 k-points, bands at 21 k-points) to 3.0 min (72 k-points, bands at 64 k-points) on 16 vCPUs (Intel Xeon), summing to 4.4 min.", "Our DFT code, r²SCAN+U+rVV10+SOC single point with band energies (32 atoms, 12 k-points, bands at 17 k-points): 2.0 min on 16 vCPUs (Intel Xeon).", "Together these used 2.9 vCPU-hours."]}}